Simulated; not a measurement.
{"formula": "Y3Au", "space_group": "Cmcm", "property": "orbital make-up of the electronic states", "method": {"name": "r²SCAN, with Löwdin's projections of the states", "program": "our DFT code", "known_error": "In our tests on 61 crystals, our DFT code and VASP agreed within 0.05 eV on a centre and 1 point on a share nine times in ten, but another choice of orbitals often changes a share by 10 to 60% of itself, and typically moves a centre by 0.1 eV, or by 0.3 for an early metal's d and 0.7 for a metal's p."}, "notes": ["Our DFT code projects the states on free atoms' orbitals, made orthogonal by Löwdin's method, and our own script averages over energy, so counts and shares are approximate.", "A shell's centre is the mean energy of the middle 80% of its filled states, over all its element's atoms, and its marks are the means around their 10% and 90% points. Its count includes its share of the bonds, so a formally empty shell has one too.", "Energies are from the Fermi level, and states are counted down to −12 eV, or −17 for Y 4d. A shell may have gaps between its marks, so its centre is a mean and needn't be a level. Weight in a distant band can pull a mark far out, and the centre too.", "Densities of states are of both spins, and are converged to about 5%, except beside narrow peaks and in dips. Those at the Fermi level are averaged over about 0.1 eV, so beside a steep edge they take in its tail.", "The rest of the states lies in shells that aren't named, such as most elements' outer s, or in no orbital, as between the atoms. Most metals' empty p shells aren't projected on, so their neighbours' counts and shares take in part of that weight.", "The d shell of Y is wide enough to take in part of the neighbours' states, so its weight in the filled states and at the Fermi level can be too high.", "These states are calculated without spin–orbit coupling, which would split Au 5d.", "The remaining notes are on the crystal's structure and ground state.", "r²SCAN can give a metal moments that are too large, or that the real one lacks, and can choose the wrong order."], "structure": {"cell": {"a": 3.763, "b": 12.571, "c": 9.78}, "sites": [["Y", "4c", 0, 0.0697, 0.25], ["Y", "8f", 0, 0.3625, 0.0605], ["Au", "4c", 0, 0.7551, 0.25]], "relaxed_in": "r²SCAN", "starting_structure": "a calculated one from the Alexandria database"}, "values": {"filled_shells": {"Y 4d": {"electrons_per_atom": 2.0, "centre_eV": -1.33, "lower_mark_eV": -4.7, "upper_mark_eV": -0.2}, "Au 5d": {"electrons_per_atom": 9.5, "centre_eV": -5.21, "lower_mark_eV": -5.4, "upper_mark_eV": -5.0}}, "states_at_the_fermi_level_per_eV_per_atom": 0.85, "mean_states_per_eV_per_atom_in_ranges_from_the_fermi_level": {"−1.5 to 0 eV": 0.86, "−0.3 to 0 eV": 1.02, "0 to 0.3 eV": 0.86, "0 to 1.5 eV": 1.1}, "shares_at_the_fermi_level_percent": {"Y 4d": 75, "Au 5d": 2, "the rest": 24}, "states_at_the_fermi_level_per_eV_per_atom_of_its_element": {"Y 4d": 0.85, "Au 5d": 0.06}}, "ground_state": {"method": "r²SCAN", "program": "our DFT code", "energy_above_hull_meV_per_atom": 44, "magnetic_order": "ferromagnetic"}, "notes_on_the_results": {"notes": ["Within 1.5 eV of the Fermi level the density of states, per eV and atom and averaged over about 0.1 eV, is highest (1.33) at the upper end of that range. Within 1.5 eV of the Fermi level it is lowest (0.53) at −1.45 eV.", "The remaining notes are on the crystal's structure and ground state.", "Another structure of this formula, one from Alexandria in space group Pnma, lies 20 meV per atom below the crystal."]}, "run_times": {"this_property": ["Our DFT code, r²SCAN single point with density of states (8 atoms, 400 k-points, 2,268-point k-mesh for the density of states, spin-polarised): 51 s on 16 vCPUs (AMD EPYC)."]}}